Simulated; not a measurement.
{"formula": "CrSn3(PO4)6", "space_group": "R3", "property": "magnetic ground state among collinear orders", "method": {"name": "r²SCAN", "program": "dft", "known_error": "On insulators without a U in our tests, it told rightly whether a magnet has a net moment or is an antiferromagnet in 124 of 135, missed measured ordered moments by 0.4 μB on average, and gave an order to 9 of 22 that really have none. Its competing phases and elements may have used any of our builds. Put on one zero, their energies agreed within 0.13 meV per atom in nine of ten, but about one magnetic run in fifty ended in another state."}, "notes": ["The values leave out spin–orbit coupling."], "values": {"magnetic_order": "none", "kind_of_order_is_decided_in_this_method": true, "net_moment_μB_per_formula_unit": 0.0}, "structure": {"cell": {"a": 8.418, "c": 22.153}, "sites": [["Cr", "3a", 0, 0, -0.0013], ["Sn", "3a", 0, 0, 0.211], ["Sn", "3a", 0, 0, 0.5], ["Sn", "3a", 0, 0, 0.7169], ["P", "9b", 0.0029, 0.2835, 0.106], ["P", "9b", 0.0131, 0.7214, 0.6067], ["O", "9b", 0.0098, 0.8088, 0.6657], ["O", "9b", 0.0003, 0.179, 0.047], ["O", "9b", 0.0088, 0.8326, 0.9506], ["O", "9b", 0.0602, 0.84, 0.2629], ["O", "9b", 0.0841, 0.8565, 0.5542], ["O", "9b", 0.1526, 0.453, 0.4323], ["O", "9b", 0.1865, 0.446, 0.8244], ["O", "9b", 0.2012, 0.4357, 0.1155]], "relaxed_in": "r²SCAN", "starting_structure": "a calculated one from the Alexandria database"}, "ground_state": {"method": "r²SCAN", "program": "dft", "energy_above_hull_meV_per_atom": 68}, "notes_on_the_results": {"notes": ["No lower state came from starting with parallel spins. The first, coarse run had moments, which died in the relaxation.", "Other spin states of Cr were relaxed from the one that is given, of a net 0 μB per Cr, with any net moment held. They kept its symmetry, so another distortion could lower them. The state of 2 μB lies 558 meV per Cr higher.", "At its size, the gap in r²SCAN is typically 20 to 40% too narrow, by our tests, and can be under half the real one."]}}